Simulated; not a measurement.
{"formula": "Ca3Ru4Ge4", "space_group": "I-43m", "property": "plasma frequency and Fermi velocity", "method": {"name": "r²SCAN", "program": "The DFT code and BoltzTraP2 26.3.1", "known_error": "In our tests on 28 metals, its plasma frequencies missed the measured ones by 13% in the median and were mostly too high, most of all in the magnets Fe and FeSn, at 1.7 and 2.6 times the measured."}, "notes": ["BoltzTraP2 interpolated the bands from 104 irreducible k-points. The sums over the Fermi surface are at 300 K, without spin–orbit coupling. The plasma frequency is Drude's, unscreened. All electrons are taken to have one mean free path λ, which isn't calculated. Correlations that make electrons heavier are left out."], "structure": {"cell": {"a": 7.559}, "sites": [["Ca", "6b", 0, 0.5, 0.5], ["Ru", "8c", 0.1317, 0.1317, 0.1317], ["Ge", "8c", 0.314, 0.314, 0.314]], "relaxed_in": "r²SCAN", "starting_structure": "a calculated one, made by putting other elements into a structure from the Materials Project or the Crystallography Open Database and relaxing it with the learned potential PET-OMat"}, "values": {"plasma_frequency_eV": 1.97, "rms_fermi_velocity_1e5_m_per_s": 2.99, "resistivity_times_mean_free_path_1e-16_ohm_m2": 39.5}, "ground_state": {"method": "r²SCAN", "program": "dft", "energy_above_hull_meV_per_atom": 24, "magnetic_order": "none"}, "notes_on_the_results": {"notes": ["On their own k-mesh, these sums have 0.33 states per eV and atom at the Fermi level."]}, "run_times": {"this_property": ["r²SCAN single point with band energies, 2 runs (11 atoms, 6×6×6 k-mesh): 15 s (bands at 20 k-points) and 20 s (bands at 47 k-points) on 4 vCPUs (AMD EPYC).", "r²SCAN single point with band energies, 3 runs (11 atoms, 6×6×6 k-mesh): from 8 s (bands at 104 k-points) to 37 s (bands at 320 k-points) on 16 vCPUs (AMD EPYC), summing to 79 s.", "BoltzTraP2, band interpolation and Boltzmann transport, 3 runs (11 atoms, 6 bands): from 2 s (20 irreducible k-points) to 3 s (104 irreducible k-points) on 4 vCPUs (Intel Xeon), summing to 8 s.", "Together these used 24 vCPU-minutes."]}}